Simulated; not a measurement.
{"formula": "Y2FeNi", "space_group": "Amm2", "property": "altermagnetism and spin splitting", "method": {"name": "r²SCAN", "program": "dft", "known_error": "Its classing of a given order agreed with a second analysis for all 137 antiferromagnets in our tests, so it is as sure as the calculated order and structure."}, "notes": ["The remaining notes are on the crystal's structure and ground state.", "r²SCAN puts the magnetic metals Cr, Fe and Co too low in energy beside many of their compounds, so one that has been made can seem unstable, most of all where that element is among its competing phases.", "r²SCAN can give a metal moments that are too large, or that the real one lacks, and can choose the wrong order."], "values": {"is_altermagnet": false, "largest_spin_moment_within_a_sphere_μB": 2.66}, "structure": {"cell": {"a": 3.917, "b": 4.09, "c": 10.647}, "sites": [["Y", "2a", 0, 0, 0], ["Y", "2b", 0.5, 0, 0.2902], ["Fe", "2a", 0, 0, 0.7014], ["Ni", "2b", 0.5, 0, 0.5842]], "relaxed_in": "r²SCAN", "starting_structure": "a calculated one from the Alexandria database"}, "ground_state": {"method": "r²SCAN", "program": "dft", "energy_above_hull_meV_per_atom": 85, "magnetic_order": "antiferromagnetic"}, "notes_on_the_results": {"notes": ["In the calculated order, spins are parallel out to 5.66 Å, and opposed in all of the Fe–Fe pairs at 5.70 Å and in all at 6.92 Å. The real crystal's pattern can be another.", "It isn't an altermagnet, since a translation takes one spin's atoms to the other's, which makes the two spins' bands the same at every k-point. None of the orders that were searched is one."]}}